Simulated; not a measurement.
{"title": "SiCl₃CH₃(g) → SiCl₂CH₃* + Cl*, at an atom of a step's edge and the lower terrace's nearest (bare C and bare Si) on otherwise H-covered 4H-SiC(0001) with bilayer steps", "sort": "dissociative adsorption", "process": "epitaxy on 4H-SiC from the vapour, or its doping, pretreatment or contamination", "equation": "SiCl₃CH₃(g) → SiCl₂CH₃* + Cl*", "surface": "H-covered 4H-SiC(0001) with bilayer steps: the face that ends in Si, with a strip of the top bilayer, four zigzag chains wide, that runs along ⟨11-20⟩ and repeats every eight. The slab is two atomic layers thinner between the strips. The site is at the edge that ends in atoms with one dangling bond each. At the other edge, a top atom of Si is bonded to the lower terrace, and one of C bears two H. The terraces are far narrower than an off-axis wafer's, and only one of the polytype's two sorts of bilayer is on top. Each dangling bond bears H, except at the reacting site. The site is an atom of a step's edge and the lower terrace's nearest (C and Si), which are bare. What it costs to uncover a site isn't counted. In the equation, * marks a group on the surface.", "molecules": ["methyltrichlorosilane"], "series": [{"series": "dissociative adsorption, as the reaction changes (crystal: 4H-SiC; face: (0001) with bilayer steps; cover of the other sites: H; at an atom of a step's edge and the lower terrace's nearest (bare C and bare Si))", "what_changes": "the reaction", "here": "SiCl₃CH₃(g) → SiCl₂CH₃* + Cl*"}, {"series": "dissociative adsorption, as the site changes (reaction: SiCl₃CH₃(g) → SiCl₂CH₃* + Cl*; crystal: 4H-SiC; face: (0001) with bilayer steps; cover of the other sites: H)", "what_changes": "the site", "here": "at an atom of a step's edge and the lower terrace's nearest (bare C and bare Si)"}, {"series": "dissociative adsorption, as the face changes (reaction: SiCl₃CH₃(g) → SiCl₂CH₃* + Cl*; crystal: 4H-SiC; cover of the other sites: H; site: an atom of a step's edge and the lower terrace's nearest)", "what_changes": "the face", "here": "(0001) with bilayer steps, at an atom of a step's edge and the lower terrace's nearest (bare C and bare Si)"}], "method": {"slab": "The slab has 6 atomic layers, and was built at the bulk's r²SCAN+rVV10 lattice constants. Its lowest two layers are held, as is the underside's ending of H. The top's reconstruction and cover were chosen, and weren't tested against others. For this record DFT relaxed all but the 96 held atoms of the slab's 222 (Si₈₀C₈₀H₆₂), in a periodic cell of 12.30 by 21.30 Å at 90° (2.62 nm²) that is 25 Å high.", "dft": "Plane-wave PAW DFT in our DFT code, with a cutoff of 510 eV (around which the plane waves fade out), the single k-point (0.25, 0.25), Gaussian smearing of 0.02 eV and a dipole correction. Each gas is one molecule in a box, at the same cutoff. Structures were converged on r²SCAN+rVV10's own forces, to 0.03 eV/Å unless a doubt says otherwise, by our optimiser, in which a learned potential only chooses the next point. Each energy is then a single point with a search for lower electronic states, magnetic ones included. The values in HSE06-D3(BJ), rev-vdW-DF2 and RPBE are such single points on r²SCAN+rVV10's structures, and not those methods' own minima or saddles. RPBE has no dispersion term, so can put a state that dispersion binds, as it does a large adsorbed molecule, far too high.", "search": "Paths were searched with the potential PET-MAD (PET-MAD-S 1.6, learned from r²SCAN without spin), with D3(BJ) added. From 2 choices of reacting atoms it relaxed 98 poses with the bonds half made, tried to climb from 10 of them to saddles, and drove the bonds from 10 other starts, and found 17 paths, repeats included. The choices were of these sorts: SiCl₂CH₃ goes to the C atom and Cl to the Si atom; SiCl₂CH₃ goes to the Si atom and Cl to the C atom. DFT puts this surface lowest with opposed spins on its two bare atoms, but the potential knows no spin and searched on the closed shell's structure, so a radical's route could have been missed. 2 of the lowest paths were then tried in DFT. The record gives one that runs downhill from the gas if there is one, and otherwise the lowest, preferring those without side reactions. Each saddle has a negative curvature in DFT, and was followed down on both sides. A lower path, or another reaction altogether, may exist. Any barrier between the gas and the path's start wasn't searched for in DFT.", "zero_point_terms": "They are harmonic, from the vibrations of 18 atoms at and around the reacting bonds, with all the others held. Each is for r²SCAN+rVV10's own states, and needn't suit a method whose value is between others."}, "known_errors": ["This sort of step missed our check against measurements. Against 3 measured activation energies of hydrides' and HCl's sticking on Si(001) and Ge(001), with zero-point terms added and the lowest of our mechanisms for each, r²SCAN+rVV10 was off by 0.33 eV on average (98% of their mean size), and too low in each. On the same structures the error was 0.26 eV (77%) in HSE06-D3(BJ), 0.21 eV (62%) in rev-vdW-DF2, 0.19 eV (57%) in RPBE. An apparent activation energy of sticking is only a rough measure of the saddle's energy from the gas.", "In 94 random steps of this kind, a second search with two to four times the tries found a path more than 0.1 eV lower, or one with no barrier, in 6, where barriers averaged 1.0 eV. Six slower ones hadn't ended, and neither search can find a mechanism that wasn't among its routes.", "On our structures, mostly of non-metals, VASP's single points repeated 133 of r²SCAN+rVV10's barriers to 0.008 eV on average (1% of their mean size), and 159 reaction energies to 0.012 eV (1%). A finer k-mesh moved such values by under 0.01 eV on average (under 1%), and by 0.17 eV at most.", "Energies are electronic ones, extrapolated to no smearing, with no zero-point, thermal or entropy terms and no spin–orbit coupling. They hold for this slab and coverage, and the slab's size wasn't varied for this case."], "reacting_bonds": {"site_and_mechanism": "SiCl₂CH₃ goes to the C atom and Cl to the Si atom", "bonds_to_form": ["Si223–C30", "Cl228–Si50"], "bonds_to_break": ["Si223–Cl228"]}, "outcome": "One saddle was found on the path.", "values": [{"quantity": "barrier", "definition": "The energy of the saddle less that of the path's start.", "eV": {"r²SCAN+rVV10": 0.12, "HSE06-D3(BJ)": 0.09, "rev-vdW-DF2": 0.09, "RPBE": 0.29}, "agreement": "The slab's 3 methods with dispersion span 0.03 eV, or 25% of r²SCAN+rVV10's value.", "zero_point_term_to_add_eV": {"r²SCAN+rVV10": 0.01}}, {"quantity": "saddle's energy from the gas", "definition": "The energy of the saddle less that of the reactants apart. It's negative where the saddle lies below the gas's level.", "eV": {"r²SCAN+rVV10": -0.35, "HSE06-D3(BJ)": -0.78, "rev-vdW-DF2": -0.5, "RPBE": 0.82}, "agreement": "The slab's 3 methods with dispersion agree on the sign, and span 0.43 eV, or 123% of r²SCAN+rVV10's value. RPBE, without dispersion, has the opposite sign to r²SCAN+rVV10.", "zero_point_term_to_add_eV": {"r²SCAN+rVV10": 0.04}}, {"quantity": "reverse barrier", "definition": "The energy of the saddle less that of the path's end.", "eV": {"r²SCAN+rVV10": 1.9, "HSE06-D3(BJ)": 2.01, "rev-vdW-DF2": 1.79, "RPBE": 1.6}, "agreement": "The slab's 3 methods with dispersion span 0.22 eV, or 12% of r²SCAN+rVV10's value.", "zero_point_term_to_add_eV": {"r²SCAN+rVV10": -0.05}}, {"quantity": "largest rise", "definition": "Each method's own largest rise from one state to a later one, between the reactants and the products, among the states that it calculated. In r²SCAN+rVV10 it's from the path's start to the saddle.", "eV": {"r²SCAN+rVV10": 0.12, "HSE06-D3(BJ)": 0.09, "rev-vdW-DF2": 0.09, "RPBE": 0.82}, "agreement": "The slab's 3 methods with dispersion span 0.03 eV, or 25% of r²SCAN+rVV10's value.", "zero_point_term_to_add_eV": {"r²SCAN+rVV10": 0.01}}, {"quantity": "adsorption energy", "definition": "The energy of the path's start less that of the reactants apart. It's negative where the gas binds, before it reacts. Only places near the reacting sites were searched.", "eV": {"r²SCAN+rVV10": -0.47, "HSE06-D3(BJ)": -0.87, "rev-vdW-DF2": -0.59, "RPBE": 0.53}, "agreement": "The slab's 3 methods with dispersion agree on the sign, and span 0.40 eV, or 85% of r²SCAN+rVV10's value. RPBE, without dispersion, has the opposite sign to r²SCAN+rVV10.", "zero_point_term_to_add_eV": {"r²SCAN+rVV10": 0.03}}, {"quantity": "reaction energy", "definition": "The energy of the path's end less that of the reactants apart. It's negative where the step releases energy. The product is the minimum in which this path ends, and may not be the lowest.", "eV": {"r²SCAN+rVV10": -2.25, "HSE06-D3(BJ)": -2.79, "rev-vdW-DF2": -2.28, "RPBE": -0.78}, "agreement": "The slab's 3 methods with dispersion agree on the sign, and span 0.54 eV, or 24% of r²SCAN+rVV10's value. RPBE, without dispersion, has the same sign as r²SCAN+rVV10.", "zero_point_term_to_add_eV": {"r²SCAN+rVV10": 0.09}}], "rate_constants": {"about": "log₁₀ of rates in s⁻¹ over one saddle at one site, by harmonic transition-state theory. Each takes its method's energies, and r²SCAN+rVV10's quantum vibrations of the atoms that the zero-point terms cover, with those under 50 cm⁻¹ raised to that. The spread is that of the methods with dispersion. It isn't the whole error, since tunnelling, other paths, anharmonic motion and the other atoms' entropy are left out. None is given where a barrier is too low for the theory, or from a molecule that the method binds by under 3kT. They haven't been checked against measurements, and aren't rates of growth or etching.", "tables": [{"of": "From the gas over the saddle. It's for a free site and an ideal gas at 1 Torr, and holds while adsorbed molecules mostly desorb again. None is given where they would mostly fill the site.", "rates": [{"celsius": 1100, "log10_per_second": {"r²SCAN+rVV10": 1.4, "HSE06-D3(BJ)": 2.9, "rev-vdW-DF2": 1.9, "RPBE": -2.9}, "spread_in_decades": 1.5}, {"celsius": 1350, "log10_per_second": {"r²SCAN+rVV10": 1.3, "HSE06-D3(BJ)": 2.6, "rev-vdW-DF2": 1.8, "RPBE": -2.3}, "spread_in_decades": 1.3}, {"celsius": 1600, "log10_per_second": {"r²SCAN+rVV10": 1.3, "HSE06-D3(BJ)": 2.4, "rev-vdW-DF2": 1.7, "RPBE": -1.9}, "spread_in_decades": 1.1}]}, {"of": "From the path's start over the saddle. The molecule can desorb instead, so this doesn't rank gases by how readily they react.", "rates": [{"celsius": 1100, "log10_per_second": {"r²SCAN+rVV10": 11.4, "HSE06-D3(BJ)": 11.5, "rev-vdW-DF2": 11.5, "RPBE": null}, "spread_in_decades": 0.1}, {"celsius": 1350, "log10_per_second": {"r²SCAN+rVV10": 11.5, "HSE06-D3(BJ)": 11.6, "rev-vdW-DF2": 11.6, "RPBE": null}, "spread_in_decades": 0.1}, {"celsius": 1600, "log10_per_second": {"r²SCAN+rVV10": null, "HSE06-D3(BJ)": 11.6, "rev-vdW-DF2": 11.6, "RPBE": null}}]}, {"of": "Backwards from the path's end over the saddle.", "rates": [{"celsius": 1100, "log10_per_second": {"r²SCAN+rVV10": 6.8, "HSE06-D3(BJ)": 6.4, "rev-vdW-DF2": 7.2, "RPBE": 7.9}, "spread_in_decades": 0.8}, {"celsius": 1350, "log10_per_second": {"r²SCAN+rVV10": 7.9, "HSE06-D3(BJ)": 7.5, "rev-vdW-DF2": 8.2, "RPBE": 8.8}, "spread_in_decades": 0.7}, {"celsius": 1600, "log10_per_second": {"r²SCAN+rVV10": 8.7, "HSE06-D3(BJ)": 8.4, "rev-vdW-DF2": 9.0, "RPBE": 9.5}, "spread_in_decades": 0.6}]}]}, "states": {"about": "All of these are r²SCAN+rVV10's, unless a key names another method. An atom's number is its place in the cell, and a bonded neighbour is any atom within about 1.3 times the sum of the covalent radii, which at a saddle can be a mere contact. Energies count from the surface before the step, with any arriving gas far away. An imaginary wavenumber is from DFT's curvature along a direction that the optimiser's model gave, so its size is a lower limit. Stiff vibrations are the harmonic ones above 1300 cm⁻¹, of the atoms around the reacting bonds alone. Bader's charges are left out where their basins were doubtful, and on a slab with covalent bonds between like atoms, where their signs can mislead. Löwdin's are on another scale, and are too positive by the electrons that their orbitals miss, as their mean shows. Atoms' moments are Hirshfeld's. A slab's gap and edges are those of the whole thin slab at its k-points, surface states and underside included, so they aren't the material's own. Those points omit Γ, so they can overstate even the slab's gap, and serve only to compare states. Where a molecule has no bound empty level, its LUMO is a state of its box. The dipole is the whole cell's, and is positive where its positive end is on top.", "in_order": [{"state": "the surface before the step", "is": "a minimum", "stiff_vibrations_per_cm": [2176, 2184], "bonded_neighbours_Å": {"C30": "Si46 1.84, Si14 1.84, Si15 1.85", "Si50": "C82 1.88, C86 1.88, C85 1.88"}, "loewdin_charges_e": {"C30": -0.8, "Si50": 0.83, "mean of all atoms": 0.04}, "moments_muB": {"cell": 0.0, "C30": 0.57, "Si50": -0.55}, "gap_eV": {"r²SCAN+rVV10": 1.09, "HSE06-D3(BJ)": 1.58}, "band_edges_from_the_vacuum_eV": {"r²SCAN+rVV10": {"highest_filled": -5.36, "lowest_empty": -4.27}, "HSE06-D3(BJ)": {"highest_filled": -5.56, "lowest_empty": -3.98}}, "dipole_e_Å": -2.43}, {"state": "the arriving gas", "is": "a molecule of SiCH₃Cl₃", "lengths_Å": {"Si223–Cl228": 2.04}, "stiff_vibrations_per_cm": [1442, 1444, 3042, 3129, 3130], "bonded_neighbours_Å": {"Si223": "C224 1.84, Cl228 2.04, Cl230 2.04, Cl229 2.04", "Cl228": "Si223 2.04"}, "loewdin_charges_e": {"Si223": 1.22, "Cl228": -0.23, "mean of all atoms": 0.05}, "homo_lumo_gap_eV": {"r²SCAN+rVV10": 7.47, "HSE06-D3(BJ)": 8.01}}, {"state": "the path's start", "is": "a minimum", "energy_eV": -0.47, "lengths_Å": {"Si223–C30": 3.95, "Cl228–Si50": 2.49, "Si223–Cl228": 2.14}, "stiff_vibrations_per_cm": [1424, 1439, 2128, 2150, 2995, 3096, 3132], "bonded_neighbours_Å": {"C30": "Si46 1.80, Si14 1.81, Si15 1.81", "Si50": "C82 1.81, C86 1.83, C85 1.84, Cl228 2.49", "Si223": "C224 1.82, Cl229 2.02, Cl230 2.03, Cl228 2.14", "Cl228": "Si223 2.14, Si50 2.49"}, "loewdin_charges_e": {"C30": -1.11, "Si50": 1.17, "Si223": 1.22, "Cl228": -0.14, "mean of all atoms": 0.04}, "gap_eV": {"r²SCAN+rVV10": 1.45, "HSE06-D3(BJ)": 2.07}, "dipole_e_Å": -2.33}, {"state": "the saddle", "is": "a saddle", "energy_eV": -0.35, "lengths_Å": {"Si223–C30": 3.23, "Cl228–Si50": 2.29, "Si223–Cl228": 2.24}, "angles_deg": {"Cl228–Si223–C30": 75, "Si223–Cl228–Si50": 136}, "imaginary_wavenumber_per_cm": 78, "stiff_vibrations_per_cm": [1426, 1444, 2125, 2179, 3022, 3121, 3168], "bonded_neighbours_Å": {"C30": "Si46 1.83, Si15 1.83, Si14 1.83", "Si50": "C82 1.82, C86 1.84, C85 1.85, Cl228 2.29", "Si223": "C224 1.84, Cl229 2.02, Cl230 2.07, Cl228 2.24", "Cl228": "Si223 2.24, Si50 2.29"}, "loewdin_charges_e": {"C30": -1.08, "Si50": 1.15, "Si223": 1.16, "Cl228": -0.08, "mean of all atoms": 0.04}, "gap_eV": {"r²SCAN+rVV10": 2.04, "HSE06-D3(BJ)": 2.64}, "dipole_e_Å": -2.4}, {"state": "the path's end", "is": "a minimum", "energy_eV": -2.25, "lengths_Å": {"Si223–C30": 1.96, "Cl228–Si50": 2.06, "Si223–Cl228": 3.18}, "stiff_vibrations_per_cm": [1450, 1459, 2198, 2283, 3039, 3122, 3146], "bonded_neighbours_Å": {"C30": "Si15 1.91, Si14 1.91, Si223 1.96, Si46 2.06", "Si50": "C85 1.86, C86 1.86, C82 1.87, Cl228 2.06", "Si223": "C224 1.87, C30 1.96, Cl230 2.07, Cl229 2.10", "Cl228": "Si50 2.06"}, "loewdin_charges_e": {"C30": -0.95, "Si50": 1.12, "Si223": 1.12, "Cl228": -0.22, "mean of all atoms": 0.04}, "gap_eV": {"r²SCAN+rVV10": 3.36, "HSE06-D3(BJ)": 3.98}, "dipole_e_Å": -2.52}]}, "structures": {"about": "Positions in Å of the reacting groups and the atoms that hold them, with the vacuum along +z. The slab is periodic in its plane, so two bonded atoms may be printed a cell apart. The minima and saddles are r²SCAN+rVV10's.", "the path's start": "Si14 3.13 8.82 12.74; Si15 6.09 8.82 12.73; C30 4.61 9.67 12.12; Si46 4.63 9.74 10.33; Si50 3.09 12.41 10.01; C82 3.07 10.64 9.63; C85 1.54 13.33 9.63; C86 4.62 13.33 9.62; Si223 3.82 12.83 14.37; C224 5.57 12.31 14.34; H225 6.20 13.08 13.92; H226 5.88 12.09 15.36; H227 5.62 11.39 13.74; Cl228 2.87 12.83 12.46; Cl229 2.63 11.60 15.45; Cl230 3.57 14.75 14.96", "the saddle": "Si14 3.12 8.79 12.74; Si15 6.09 8.81 12.73; C30 4.60 9.70 12.16; Si46 4.62 9.75 10.34; Si50 3.09 12.41 10.06; C82 3.07 10.64 9.63; C85 1.54 13.32 9.62; C86 4.62 13.33 9.60; Si223 4.29 12.27 14.09; C224 6.06 11.87 14.40; H225 6.71 12.35 13.67; H226 6.25 12.31 15.38; H227 6.23 10.80 14.43; Cl228 2.98 12.72 12.33; Cl229 2.99 11.25 15.26; Cl230 4.17 14.25 14.68", "the path's end": "Si14 3.04 8.68 12.80; Si15 6.21 8.66 12.76; C30 4.62 9.66 12.43; Si46 4.62 9.80 10.38; Si50 3.07 12.47 10.15; C82 3.08 10.66 9.66; C85 1.52 13.33 9.58; C86 4.62 13.33 9.58; Si223 4.62 10.74 14.06; C224 5.23 9.89 15.61; H225 6.31 9.85 15.67; H226 4.87 10.53 16.42; H227 4.82 8.89 15.75; Cl228 3.03 12.75 12.19; Cl229 2.74 11.30 14.80; Cl230 5.78 12.45 14.09"}, "run_times": ["relaxations with the learned potential PET-MAD and D3(BJ) (222 atoms): 46 s on 8 vCPUs (AMD EPYC).", "r²SCAN+rVV10 relaxation in our DFT code, with the learned potential PET-MAD choosing the steps, 7 runs (222 to 230 atoms): 60 to 583 s each on 16 vCPUs (AMD EPYC, Intel Xeon).", "r²SCAN+rVV10 single point in our DFT code, with a search for lower electronic states, 10 runs (222 to 230 atoms): 210 to 484 s each on 16 vCPUs (AMD EPYC, Intel Xeon).", "search for the step's paths with the learned potential PET-MAD and D3(BJ) (230 atoms): 3,158 s on 16 vCPUs (Intel Xeon).", "r²SCAN+rVV10 relaxation of a molecule in our DFT code, with the learned potential PET-MAD choosing the steps (8 atoms): 47 s on 8 vCPUs (Intel Xeon).", "r²SCAN+rVV10 single point of a molecule in our DFT code, with a search for lower electronic states (8 atoms): 38 s on 8 vCPUs (Intel Xeon).", "r²SCAN+rVV10 search for saddles and their ends in our DFT code, with the learned potential PET-MAD choosing the steps (230 atoms): 1,773 s on 16 vCPUs (AMD EPYC).", "rev-vdW-DF2 single point of a molecule in our DFT code, with a search for lower electronic states (8 atoms): 15 s on 8 vCPUs (AMD EPYC).", "RPBE single point of a molecule in our DFT code, with a search for lower electronic states (8 atoms): 8 s on 8 vCPUs (AMD EPYC).", "HSE06-D3(BJ) single point of a molecule in our DFT code, with a search for lower electronic states (8 atoms): 18 s on 8 vCPUs (AMD EPYC).", "rev-vdW-DF2 single point in our DFT code, with a search for lower electronic states (222 atoms): 262 s on 16 vCPUs (AMD EPYC).", "RPBE single point in our DFT code, with a search for lower electronic states (222 atoms): 143 s on 16 vCPUs (AMD EPYC).", "HSE06-D3(BJ) single point in our DFT code, with a search for lower electronic states (222 atoms): 24 s on one H200.", "rev-vdW-DF2 single points on 3 structures in our DFT code, with a search for lower electronic states (230 atoms): 719 s on 16 vCPUs (Intel Xeon).", "RPBE single points on 3 structures in our DFT code, with a search for lower electronic states (230 atoms): 413 s on 16 vCPUs (Intel Xeon).", "HSE06-D3(BJ) single points on 3 structures in our DFT code, with a search for lower electronic states (230 atoms): 74 s on one H200.", "r²SCAN+rVV10 force constants by finite differences in our DFT code, 4 runs (222 to 230 atoms): 2,360 to 5,210 s each on 16 vCPUs (AMD EPYC, Intel Xeon).", "r²SCAN+rVV10 force constants by finite differences in our DFT code (8 atoms): 116 s on 8 vCPUs (AMD EPYC)."]}